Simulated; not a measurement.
{"property": "how strain changes a point defect's energies", "host": "zinc-blende CdTe", "formula": "CdTe", "defect": "Sn on a site of Cd", "symbol": "Sn_Cd", "method": "Plane-wave PAW DFT, in a supercell of 256 sites with one k-point away from Γ, Gaussian smearing of 0.01 eV and no symmetry, at 0 K and without vibrations, dispersion or spin–orbit coupling. Each charge starts from its own lowest site, structure and spin, which a search of many sites, rebonded shapes and random moves had found in r²SCAN and HSE06, without strain. HSE06 relaxed the atoms to 0.005 eV/Å without strain, and to 0.01 at each strain of the series. DD-r²SCAN and r²SCAN each moved the atoms again, without strain. Each method has its own lattice and elastic constants, and its cutoff's middle is 390 eV in HSE06, 450 eV in DD-r²SCAN and 450 eV in r²SCAN. DD-r²SCAN is a dielectric-dependent global hybrid on r²SCAN, whose 13.3% of exact exchange is the inverse of r²SCAN's optical permittivity. Each relaxed cell was searched for lower electronic states, with an open shell's net spin held. A strained one starts from the unstrained structure and magnetic order, so another form may come lower under strain. Dipoles come from the stress less the perfect supercell's, averaged over the defect's own symmetry. Charged formation energies have Kumagai and Oba's correction, with r²SCAN's static permittivity and its slope in the strain. Their dipoles take the band edge's own slope, in place of the program's estimated offset.", "known_error": "Against measurements, and as a share of their mean size, HSE06 missed the volumes of 12 dopants in Si, Ge, GaAs and diamond by 20% on average, the pressure shifts of 16 levels in Si, Ge, GaAs and InP by 19%, and the traceless dipoles of 6 defects in Si and diamond by 26%, with every clear sign right. Most of those levels' shifts are largely the band's own. No other host was checked, and so no oxide or nitride.", "definitions": "Strain and stress are positive in tension. The conventional cell's a lies along x and its b in the plane of x and y, and tensors are listed as xx, yy, zz, yz, xz and xy. The elastic dipole is minus the formation energy's slope in the strain, with the atoms' chemical potentials fixed. The relaxation volume is that energy's slope in the pressure, where 1 Å³ is 6.24 meV/GPa. It's the crystal's change of volume at a fixed number of sites. An atom's listed neighbours are only its nearest, and may leave out bonds that are over about a tenth longer. A charged defect's values depend on where its electrons go, and have the Fermi level tied to the valence band's top unless they name the conduction band. Where a strain splits either edge, dipoles and slopes take its mean, while the series takes the highest valence state and the lowest conduction one. Under biaxial strain the crystal is a film on the named plane with a free face, and under uniaxial stress a bar along the named direction with free sides, both by linear elasticity.", "notes": [], "host_crystal": {"space_group": "F-43m", "a_b_c_Å": {"HSE06": [6.564, 6.564, 6.564], "DD-r²SCAN": [6.542, 6.542, 6.542], "r²SCAN": [6.557, 6.557, 6.557]}, "volume_per_atom_Å3": {"HSE06": 35.35, "DD-r²SCAN": 34.99, "r²SCAN": 35.25}, "bulk_modulus_GPa": {"HSE06": 40, "DD-r²SCAN": 42, "r²SCAN": 40}, "elastic_constants_in_HSE06_GPa": {"C11": 52, "C12": 33, "C44": 20}, "band_gap_eV": {"HSE06": 1.5, "DD-r²SCAN": 1.83, "r²SCAN": 1.17}, "gap_under_pressure_meV_per_GPa": {"HSE06": 86.0, "DD-r²SCAN": 83.7, "r²SCAN": 79.7}, "dipole_to_add_per_unit_charge_for_the_conduction_band_in_HSE06_eV": [3.4, 3.4, 3.4, 0.0, 0.0, 0.0]}, "states": [{"charge": 2, "net_spin_μB": 0, "structure_in_HSE06": {"point_group_within_0.04_Å": "-43m", "in_words": "One Sn has 4 Te at 2.80 Å, and lies on a site of Cd, which in the perfect crystal has 4 neighbours at a mean 2.84 Å.", "nearest_atoms_Å": ["Sn 0.00 0.00 0.00", "Te -1.61 -1.61 -1.61", "Te 1.61 1.61 -1.61", "Te 1.61 -1.61 1.61", "Te -1.61 1.61 1.61"]}, "Bader_charges_and_volumes_in_HSE06": "Sn +0.87 e and 27.0 Å³; the perfect host's Cd +0.63 e and 24.9 Å³; the perfect host's Te -0.63 e and 45.7 Å³", "elastic_dipole_eV": {"HSE06": [4.3, 4.3, 4.3, 0.0, 0.0, 0.0], "DD-r²SCAN": [4.4, 4.4, 4.4, 0.0, 0.0, 0.0], "r²SCAN": [4.4, 4.4, 4.4, 0.0, 0.0, 0.0]}, "relaxation_volume_Å3": {"HSE06": 17.5, "DD-r²SCAN": 17.0, "r²SCAN": 17.5}, "relaxation_volume_with_the_Fermi_level_at_the_conduction_band_Å3": {"HSE06": 45.0, "DD-r²SCAN": 43.8, "r²SCAN": 43.0}, "slopes_of_the_formation_energy": {"meV_per_%_of_biaxial_strain": {"(0 0 1)": {"HSE06": -30, "DD-r²SCAN": -29, "r²SCAN": -29}}, "meV_per_%_of_strain_under_uniaxial_stress": {"[1 1 0]": {"HSE06": -15, "DD-r²SCAN": -15, "r²SCAN": -14}}}}, {"charge": 1, "net_spin_μB": 1, "structure_in_HSE06": {"point_group_within_0.04_Å": "-43m", "in_words": "One Sn has 4 Te at 2.94 Å, and lies on a site of Cd, which in the perfect crystal has 4 neighbours at a mean 2.84 Å. The largest moments, in μB, are 0.17 on Te, 0.17 on Te, 0.17 on Te and 0.16 on Te.", "nearest_atoms_Å": ["Sn 0.00 0.00 0.00", "Te -1.69 -1.70 -1.70", "Te 1.70 1.69 -1.70", "Te 1.70 -1.70 1.69", "Te -1.70 1.70 1.69"]}, "Bader_charges_and_volumes_in_HSE06": "Sn +0.79 e and 30.2 Å³", "elastic_dipole_eV": {"HSE06": [4.1, 4.1, 4.1, 0.0, 0.0, 0.0], "DD-r²SCAN": [4.3, 4.3, 4.3, 0.0, 0.0, 0.0], "r²SCAN": [4.3, 4.3, 4.3, 0.0, 0.0, 0.0]}, "relaxation_volume_Å3": {"HSE06": 16.6, "DD-r²SCAN": 16.5, "r²SCAN": 16.9}, "relaxation_volume_with_the_Fermi_level_at_the_conduction_band_Å3": {"HSE06": 30.4, "DD-r²SCAN": 29.9, "r²SCAN": 29.7}, "slopes_of_the_formation_energy": {"meV_per_%_of_biaxial_strain": {"(0 0 1)": {"HSE06": -29, "DD-r²SCAN": -28, "r²SCAN": -28}}, "meV_per_%_of_strain_under_uniaxial_stress": {"[1 1 0]": {"HSE06": -14, "DD-r²SCAN": -14, "r²SCAN": -14}}}}, {"charge": 0, "net_spin_μB": 0, "structure_in_HSE06": {"point_group_within_0.04_Å": "-43m", "in_words": "One Sn has 4 Te at 3.06 Å, and lies on a site of Cd, which in the perfect crystal has 4 neighbours at a mean 2.84 Å.", "nearest_atoms_Å": ["Sn 0.00 0.00 0.00", "Te -1.77 -1.76 -1.77", "Te 1.76 1.77 -1.77", "Te 1.76 -1.77 1.77", "Te -1.77 1.77 1.77"]}, "Bader_charges_and_volumes_in_HSE06": "Sn +0.77 e and 32.7 Å³", "elastic_dipole_eV": {"HSE06": [5.1, 5.1, 5.1, 0.0, 0.0, 0.0], "DD-r²SCAN": [5.3, 5.3, 5.3, 0.0, 0.0, 0.0], "r²SCAN": [5.1, 5.1, 5.1, 0.0, 0.0, 0.0]}, "relaxation_volume_Å3": {"HSE06": 20.5, "DD-r²SCAN": 20.4, "r²SCAN": 20.3}, "slopes_of_the_formation_energy": {"meV_per_%_of_biaxial_strain": {"(0 0 1)": {"HSE06": -36, "DD-r²SCAN": -35, "r²SCAN": -33}}, "meV_per_%_of_strain_under_uniaxial_stress": {"[1 1 0]": {"HSE06": -18, "DD-r²SCAN": -18, "r²SCAN": -17}}}}], "levels": [{"transition": "(+2/+1)", "above_the_valence_band_eV": {"HSE06": 0.66, "DD-r²SCAN": 0.74, "r²SCAN": 0.37}, "growth_of_its_distance_from_the_valence_band_meV_per_GPa": {"HSE06": -6, "DD-r²SCAN": -3, "r²SCAN": -4}, "growth_of_its_distance_from_the_conduction_band_meV_per_GPa": {"HSE06": 92, "DD-r²SCAN": 87, "r²SCAN": 83}}, {"transition": "(+1/0)", "above_the_valence_band_eV": {"HSE06": 0.89, "DD-r²SCAN": 1.04, "r²SCAN": 0.68}, "growth_of_its_distance_from_the_valence_band_meV_per_GPa": {"HSE06": 24, "DD-r²SCAN": 24, "r²SCAN": 21}, "growth_of_its_distance_from_the_conduction_band_meV_per_GPa": {"HSE06": 62, "DD-r²SCAN": 60, "r²SCAN": 59}}], "agreement_of_the_methods": "Each of the defect's volumes and slopes has 3 methods. Of the 15 that aren't close to zero, they agree on every sign, and their range is a median 4% of the largest size. They agree on the order of the charges' volumes.", "series_in_HSE06": {"hydrostatic_pressure": {"volume_change_%": [-1.5, 0.0, 1.5], "pressure_GPa": [0.61, 0.0, -0.57], "band_gap_eV": [1.552, 1.501, 1.45], "charge_+2": {"change_in_formation_energy_meV": [66, 0, -65], "the_same_at_the_conduction_band_meV": [169, 0, -166], "mean_distance_from_Sn_to_its_4_nearest_Te_Å": [2.788, 2.797, 2.806]}, "charge_+1": {"change_in_formation_energy_meV": [63, 0, -60], "the_same_at_the_conduction_band_meV": [114, 0, -111], "mean_distance_from_Sn_to_its_4_nearest_Te_Å": [2.923, 2.936, 2.948]}, "charge_0": {"change_in_formation_energy_meV": [77, 0, -75], "mean_distance_from_Sn_to_its_4_nearest_Te_Å": [3.046, 3.061, 3.077]}, "(+2/+1)_above_the_valence_band_eV": [0.66, 0.664, 0.668], "(+1/0)_above_the_valence_band_eV": [0.905, 0.891, 0.877]}, "biaxial_strain_on_(0 0 1)": {"strain_%": [-2.0, -1.0, 0.0, 1.0, 2.0], "stress_GPa": [-0.88, -0.43, 0.0, 0.41, 0.79], "volume_change_per_unit_strain": 0.7, "band_gap_eV": [1.487, 1.497, 1.501, 1.427, 1.356], "rise_of_the_valence_top_beyond_its_mean_slope_meV": [56, 27, 0, 48, 92], "what_spin–orbit_coupling_would_add_to_that_rise_meV": [2, 1, 0, -23, -43], "charge_+2": {"change_in_formation_energy_meV": [170, 83, 0, 65, 119], "the_same_at_the_conduction_band_meV": [143, 76, 0, -82, -170], "mean_distance_from_Sn_to_its_4_nearest_Te_Å": [2.789, 2.793, 2.797, 2.801, 2.805]}, "charge_+1": {"change_in_formation_energy_meV": [109, 54, 0, 19, 31], "the_same_at_the_conduction_band_meV": [96, 51, 0, -55, -114], "mean_distance_from_Sn_to_its_4_nearest_Te_Å": [2.925, 2.93, 2.936, 2.941, 2.947]}, "charge_0": {"change_in_formation_energy_meV": [62, 34, 0, -37, -78], "mean_distance_from_Sn_to_its_4_nearest_Te_Å": [3.048, 3.054, 3.061, 3.069, 3.076]}, "(+2/+1)_above_the_valence_band_eV": [0.603, 0.635, 0.664, 0.617, 0.575], "(+1/0)_above_the_valence_band_eV": [0.844, 0.87, 0.891, 0.835, 0.782]}, "uniaxial_stress_along_[1 1 0]": {"strain_%": [-1.0, 0.0, 1.0], "stress_GPa": [-0.42, 0.0, 0.41], "volume_change_per_unit_strain": 0.35, "band_gap_eV": [1.472, 1.501, 1.464], "rise_of_the_valence_top_beyond_its_mean_slope_meV": [40, 0, 24], "what_spin–orbit_coupling_would_add_to_that_rise_meV": [-18, 0, -5], "charge_+2": {"change_in_formation_energy_meV": [94, 0, 32], "the_same_at_the_conduction_band_meV": [37, 0, -41], "mean_distance_from_Sn_to_its_4_nearest_Te_Å": [2.795, 2.797, 2.799]}, "charge_+1": {"change_in_formation_energy_meV": [52, 0, 8], "the_same_at_the_conduction_band_meV": [24, 0, -29], "mean_distance_from_Sn_to_its_4_nearest_Te_Å": [2.933, 2.936, 2.938]}, "charge_0": {"change_in_formation_energy_meV": [14, 0, -22], "mean_distance_from_Sn_to_its_4_nearest_Te_Å": [3.057, 3.061, 3.064]}, "(+2/+1)_above_the_valence_band_eV": [0.622, 0.664, 0.64], "(+1/0)_above_the_valence_band_eV": [0.852, 0.891, 0.861]}}, "run_times": ["HSE06 relaxation and search for lower states of the perfect supercell, in the DFT code (256 atoms): 171 s on one H100.", "HSE06 relaxation and search for lower states, in the DFT code, 3 runs (256 atoms): 166 to 244 s each on one H100.", "HSE06 relaxations and searches for lower states under strain of the perfect supercell, in the DFT code, 3 runs (256 atoms): 313 to 651 s each on one H100.", "HSE06 relaxations and searches for lower states under strain, in the DFT code, 3 runs (256 atoms): 1,222 to 1,273 s each on one H100.", "DD-r²SCAN relaxation and search for lower states of the perfect supercell, in the DFT code (256 atoms): 246 s on one H100.", "DD-r²SCAN relaxation and search for lower states, in the DFT code, 3 runs (256 atoms): 243 to 346 s each on one H100.", "r²SCAN relaxation and search for lower states of the perfect supercell, in the DFT code (256 atoms): 874 s on 32 vCPUs (Intel Xeon).", "r²SCAN relaxation and search for lower states, in the DFT code, 3 runs (256 atoms): 655 to 2,343 s each on 32 vCPUs (AMD EPYC 9755, Intel Xeon 6975P-C)."]}